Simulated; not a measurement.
{"formula": "YTaO4", "space_group": "P2/c", "property": "point defect", "of": {"defect": "W on Ta's site"}, "method": {"name": "DD-RSH-CAM supercell at one k-point, with the atoms held where r²SCAN left them after a search in PBEsol, and corrected for its size", "program": "VASP 6.6.1, with our DFT code for the band gap and the permittivities, and pydefect 0.10.1 for the correction", "known_error": "Seventeen donors' levels were 0.19 eV from measured ones on average, but the six deeper than 0.1 eV were 0.4 off and the worst 1.7."}, "notes": ["Charges from +1 to −3 were calculated, in a supercell of 72 atoms whose images lie 9.5 Å apart. There, at one mean-value k-point, away from Γ, VASP relaxed 19 defect structures with PBEsol, and then, with r²SCAN, the best at each charge that the defect held. A relaxation stops, often at its first step in the second functional, once it is predicted to gain under 4 meV more in the first or 8 meV in the second, and that gain is counted. One that runs out of steps may have up to 50 meV left. The size correction (after Kumagai and Oba) uses a static permittivity of 13 to 21 by axis.", "Where W has a partly filled d or f shell, its levels are less sure, since its structures and spins are r²SCAN's, and a hybrid too can misplace such a shell.", "Each charge's spin was chosen in PBEsol, at a k-point that splits degenerate levels, so a higher one may be the true one. Only the nearest neighbours are listed, so longer bonds may be left out.", "The remaining notes are on the crystal's structure and ground state.", "In a wide-gap oxide of Ti, V, Nb, Ta, Mo or W, the gap in r²SCAN is typically 0 to 15% below the measured edge of absorption, by our tests."], "caution": "Some of these results are doubtful; see the notes after them.", "structure": {"cell": {"a": 5.115, "b": 5.459, "c": 5.305, "beta": 96.46}, "sites": [["Y", "2e", 0, 0.234, 0.25], ["Ta", "2f", 0.5, 0.6947, 0.25], ["O", "4g", 0.2512, 0.0841, 0.5994], ["O", "4g", 0.2683, 0.4367, 0.9925]], "relaxed_in": "r²SCAN", "starting_structure": "a measured one from the Crystallography Open Database"}, "values": {"host_band_gap_eV": 6.93, "stable_charges": [1, 0, -1, -3], "transition_levels": [{"charges": "+1/0", "above_valence_band_eV": 4.21, "below_conduction_band_eV": 2.72}, {"charges": "0/-1", "above_valence_band_eV": 5.14, "below_conduction_band_eV": 1.79}, {"charges": "-1/-3", "above_valence_band_eV": 6.55, "below_conduction_band_eV": 0.38}]}, "ground_state": {"method": "r²SCAN", "program": "our DFT code", "energy_above_hull_meV_per_atom": 0, "magnetic_order": "none"}, "notes_on_the_results": {"notes": ["VASP then ran DD-RSH-CAM on five of the defect's structures and on the perfect cell, with the atoms held. Those are the states that were stable in r²SCAN or might become so, and the hybrid hasn't tested any other charge. The valence-band top is the perfect cell's highest level, moved by r²SCAN's step from its k-point to the true top, and the gap of 6.9 eV is DD-RSH-CAM's by our DFT code. These values leave out spin–orbit coupling, which narrows the ground state's gap by 0.03 eV. DD-RSH-CAM's share of exact exchange falls from 100% at short range to 23% at long range, which is the inverse of the crystal's electronic permittivity, and is half way between at 0.3 Å. Where a band edge is made of d levels whose shell isn't full, DD-RSH-CAM's gap can be far too wide: by 1 to 3 eV in the monoxides from MnO to NiO (Liu et al., 2020, J. Phys.: Condens. Matter 32, 015502). In our tests it is 0.7 eV too wide in TiO₂, whose shell is empty, and in LiCoO₂, whose cobalt has no moment, it is 6.5 eV where HSE06 gives 4.2.", "As the Fermi level rises through the gap, the defect's charge goes from +1 to 0, then −1, then −3. (+1/0) lies 4.21 eV above the valence-band top and 2.72 eV below the conduction-band bottom. (0/−1) lies 5.14 eV above the valence-band top and 1.79 eV below the conduction-band bottom. (−1/−3) lies 6.55 eV above the valence-band top and 0.38 eV below the conduction-band bottom. It takes more than one electron at once (negative U), and there the charge −2 lies 0.62 eV higher.", "Counting from the valence-band top, the study from r²SCAN's energies, in HSE06's gap of 5.7 eV, has (+1/0) at 3.85 eV; (0/−1) at 4.70 eV; (−1/−3) at 5.51 eV. That puts (+1/0) 1.82 eV, (0/−1) 0.97 eV and (−1/−3) 0.17 eV below HSE06's conduction-band bottom.", "At a charge of +1, it has 6 O at 1.80 to 2.16 Å, where Ta had 6 O at 1.87 to 2.21 Å. At a charge of 0, with one unpaired electron and 88% of the atoms' spin on one W, it has 6 O at 1.85 to 2.21 Å, where Ta had 6 O at 1.87 to 2.21 Å. At a charge of −1, with two unpaired electrons and 89% of the atoms' spin on one W, it has 6 O at 1.95 to 2.23 Å, where Ta had 6 O at 1.87 to 2.21 Å. At a charge of −3, it has 6 O at 1.93 to 2.30 Å, where Ta had 6 O at 1.87 to 2.21 Å, and lies 0.4 Å off the site.", "At a charge of −3, DD-RSH-CAM leaves a force of 0.9 eV/Å, net of any in the perfect cell, on an atom, so that state might gain up to some tenths of an eV by relaxing.", "In the study in r²SCAN, the last electron at a charge of −3 is bound hardly more deeply, if at all, than one that traps itself in the perfect crystal, which gains 0.49 eV with its self-interaction avoided. So it may belong or pass to the host, and that charge may not be stable."]}, "run_times": {"this_property": ["Our DFT code, r²SCAN DFPT permittivity and Born charges with their ground state (12 atoms, 72 k-points, further k-points of its own for the field's response): 8 s on 16 vCPUs (AMD EPYC).", "Our DFT code, RPA@r²SCAN dielectric matrix at one q-point with its ground state (12 atoms, 4 k-points, 1,321 empty bands, 150 eV screening cutoff): 19 s on 16 vCPUs (AMD EPYC).", "Our DFT code, DD-RSH-CAM single point (12 atoms, 40 k-points): 31 s on 16 vCPUs (AMD EPYC).", "Our DFT code, DD-RSH-CAM's screened stand-in single point with band energies (12 atoms, 40 k-points, bands at 4 k-points): 58 s on 16 vCPUs (AMD EPYC).", "Our DFT code, r²SCAN single point (12 atoms, 72 k-points): 7 s on 4 vCPUs (AMD EPYC).", "Our DFT code, HSE06 single point with band energies (12 atoms, 40 k-points, bands at 4 k-points): 84 s on 16 vCPUs (Intel Xeon).", "Our DFT code, r²SCAN single point with band energies (12 atoms, 126 k-points, bands at 4 k-points): 8 s on 4 vCPUs (AMD EPYC).", "Our DFT code, r²SCAN DFPT Γ-point phonons, permittivity and Born charges with their ground state (12 atoms, 72 k-points, further k-points of its own for the field's response): 16 s on 16 vCPUs (AMD EPYC).", "pydefect, finite-size charge corrections, 25 runs: 2 to 3 s each on 4 vCPUs, summing to 60 s.", "Its runs, timed or not, include those on the perfect crystal, and the semilocal search for the defect's structures."]}}